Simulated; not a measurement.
{"formula": "AgPdPtO4", "space_group": "Imma", "property": "electric field gradients and quadrupole couplings", "method": {"name": "r²SCAN", "program": "dft", "known_error": "In our tests on 74 crystals, none a known magnet or with a U, 83 quadrupole couplings lay typically 10% from the measured ones, but small ones can be far off, and in four salts with nearly degenerate d orbitals Fe's Mössbauer splittings were mostly 1.6 to 3 times too large."}, "notes": ["The gradients are for atoms at rest. Vzz is the tensor's principal value of largest size. A coupling is the size of eQVzz/h, for the isotope's tabulated quadrupole moment Q (Stone, IAEA, INDC(NDS)-0833, 2021). A site's number counts its element's sites in the structure's order.", "Spin–orbit coupling is left out, which can move the gradients at and beside Pt. In our tests it moved some heavy elements' by next to nothing, and Bi's in Bi₂Se₃ by over half.", "The gradients are those of the magnetic state, whose order, uneven filling of the orbitals or slight distortion can give a site a gradient or an asymmetry that the structure's symmetry forbids. Where it makes a site's atoms differ, the largest is given. An NQR line leaves out the hyperfine field of that order, which would split it.", "The remaining notes are on the crystal's structure and ground state.", "r²SCAN can choose the wrong magnetic order, or give one to a crystal that really has none."], "caution": "Some of these results are doubtful; see the notes after them.", "structure": {"cell": {"a": 6.041, "b": 6.261, "c": 9.56}, "sites": [["Ag", "4e", 0, 0.25, 0.6456], ["Pd", "4c", 0.25, 0.25, 0.25], ["Pt", "4a", 0, 0, 0], ["O", "8h", 0, 0.0367, 0.2099], ["O", "8i", 0.2137, 0.25, 0.0065]], "relaxed_in": "r²SCAN", "starting_structure": "a calculated one from the Alexandria database"}, "values": {"sites": {"Ag": {"Vzz_1e21_V_per_m2": -2.83, "asymmetry": 0.28}, "Pd": {"Vzz_1e21_V_per_m2": null}, "Pt": {"Vzz_1e21_V_per_m2": null}, "O1": {"Vzz_1e21_V_per_m2": 4.96, "asymmetry": 0.9, "Vzz_axis": "at 20° to its shortest bond (to Pt)", "isotope": "17O", "quadrupole_coupling_size_MHz": 3.07, "highest_NQR_line_MHz": 0.826}, "O2": {"Vzz_1e21_V_per_m2": -7.18, "asymmetry": 0.79, "Vzz_axis": "at 88° to its shortest bond (to Pt)", "isotope": "17O", "quadrupole_coupling_size_MHz": 4.45, "highest_NQR_line_MHz": 1.22}}}, "ground_state": {"method": "r²SCAN", "program": "dft", "energy_above_hull_meV_per_atom": 70, "magnetic_order": "antiferromagnetic"}, "notes_on_the_results": {"notes": ["In 10²¹ V/m², Vzz comes out as −5.65 (asymmetry 0.87) at Pd and +5.16 (asymmetry 0.71) at Pt. That isn't given as a value, since it's what is left of large parts that cancel, on which our codes have disagreed.", "By Löwdin's projections, O1's p orbital along the axis of Vzz holds 1.56 electrons, and the two across it 1.68 each on average; O2's p orbital along the axis of Vzz holds 1.76 electrons, and the two across it 1.58 each on average. These counts move charge from anions to cations, so they compare only between sites with like neighbours, and to about 0.03 electron. In our tests an imbalance of under 0.2 electron followed the gradient poorly.", "Where the asymmetry is near 1, Vzz's sign and axis say little.", "The remaining notes are on the crystal's structure and ground state.", "Without a U, the gap in r²SCAN of a compound with moments on an open d shell can be several times too narrow."]}, "run_times": {"this_property": ["r²SCAN single point with electric field gradients (28 atoms, 96 k-points, spin-polarised): 42 s on 16 vCPUs (AMD EPYC).", "r²SCAN single point (28 atoms, 96 k-points, spin-polarised): 51 s on 16 vCPUs (AMD EPYC).", "Together these used 25 vCPU-minutes."]}}